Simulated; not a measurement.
{"formula": "Y2Ag3ScS6", "space_group": "C2/m", "property": "surface energy and band edges", "of": {"face": "(1 0 0)", "termination": "AgS, with YS at 0.12 Å beneath it as cut"}, "method": {"name": "r²SCAN on a slab", "program": "dft"}, "notes": ["The cut breaks 5.7 Ag–S (2.48 Å) and 5.7 Y–S (2.76 Å) bonds per nm², for the two new faces together.", "The slab is bare and stoichiometric. A learned potential (PET-OMat) chose its cut and starting positions, from which r²SCAN relaxed it.", "The remaining notes are on the crystal's structure and ground state.", "r²SCAN puts Cu's and Ag's filled d levels too high, so such a compound's gap is typically 0.6 to 1.1 eV too narrow, and can close."], "caution": "Some of these results are doubtful; see the notes after them.", "structure": {"cell": {"a": 15.655, "b": 3.93, "c": 8.898, "beta": 104.52}, "sites": [["Ag", "2a", 0, 0, 0], ["Ag", "4i", 0.332, 0, 0.706], ["Y", "4i", 0.3379, 0, 0.1757], ["Sc", "2c", 0, 0, 0.5], ["S", "4i", 0.1584, 0, 0.0422], ["S", "4i", 0.1689, 0, 0.6191], ["S", "4i", 0.4871, 0, 0.6903]], "relaxed_in": "r²SCAN", "starting_structure": "a calculated one from the Alexandria database", "slab": {"atoms": 36, "thickness_A": 22.7, "surface_cell": {"a": 3.93, "b": 8.9, "gamma": 90.0}}}, "values": {"surface_energy_J_per_m2": null, "ionisation_energy_eV": null, "electron_affinity_eV": null}, "ground_state": {"method": "r²SCAN", "program": "dft", "energy_above_hull_meV_per_atom": 38, "magnetic_order": "none"}, "notes_on_the_results": {"notes": ["More than 3.5 Å below the face, neighbouring atoms move 1.2 Å against each other as the slab relaxes, so it may no longer be a piece of this crystal. So its figures are unreliable, and none is given as a value.", "The remaining notes are on the crystal's structure and ground state.", "The crystal's relaxation moved far from the starting structure."], "on_the_method": {"known_error": "None applies, since it gives no value."}}, "run_times": {"this_property": ["The learned potential PET-OMat, first guess at the structure, which DFT may not use (12 atoms): 14 s on 4 vCPUs (Intel Xeon).", "The learned potential PET-OMat, screening and relaxations of candidate slabs, 3 runs (at most 128 atoms): from 2.3 min (1 face) to 12 min (15 faces) on 16 vCPUs (AMD EPYC), summing to 18 min.", "r²SCAN relaxation in a fixed cell, 5 runs (cell with vacuum): from 30 s (36 atoms, 10 k-points, 10 steps) to 2.4 min (72 atoms, 6 k-points, 12 steps) on 16 vCPUs (AMD EPYC), summing to 7.7 min.", "r²SCAN single point, 8 runs: from 8 s (24 atoms, 24 k-points) to 45 s (72 atoms, 9 k-points, cell with vacuum) on 16 vCPUs (AMD EPYC), summing to 3.3 min.", "r²SCAN single point, 2 runs (12 atoms): 11 s (54 k-points) and 13 s (72 k-points) on 4 vCPUs (AMD EPYC).", "r²SCAN single point with band energies (84 atoms, 6 k-points, bands at 17 k-points, cell with vacuum): 82 s on 16 vCPUs (AMD EPYC).", "r²SCAN single point with band energies (12 atoms, 36 k-points, bands at 1 k-point): 9 s on 4 vCPUs (AMD EPYC).", "HSE06 single point with band energies (12 atoms, 36 k-points, bands at 5 k-points): 25 s on 16 vCPUs (AMD EPYC).", "Together these used 8.2 vCPU-hours.", "These runs were for 4 cuts of its faces together."]}}